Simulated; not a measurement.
{"step": "AlH3(N(CH3)3)* → AlH2(N(CH3)3)* + H*", "covered_by": "N(CH3)2*, 4 in the cell, or 3.4 a nm²", "face": "Al₃Sc(111)", "about": "Part of a network of reactions for the thermal atomic layer deposition of Al3Sc on itself. The slab was cut from the crystal at rev-vdW-DF2's lattice (a = 4.094 Å), and is 7.3 Å thick, with its lowest 50% of atoms held and Al and Sc outermost. In rev-vdW-DF2 it had the lowest surface energy of 9 endings of 5 low-index faces that aren't polar, each in its smallest cell, at chemical potentials midway between those of the film's equilibria with its two neighbouring solids. In rev-vdW-DF2's tests of this slab with Cl, CO and an adatom, a finer k-mesh than the energies' moved an energy of adsorption by up to 0.03 eV (2.3%), a wider cell (where the site was the same) by 0.04 eV (2.8%), and more held layers by 0.11 eV (7.6%), where the percentages are of those energies' mean size.", "method": "Plane-wave PAW DFT in our DFT code. rev-vdW-DF2 made the structures and vibrations, from starts that learned potentials proposed, and r²SCAN+rVV10, optB88-vdW and RPBE are single points on those structures. optB88-vdW is close kin to rev-vdW-DF2, so their agreement shows little. RPBE has no dispersion, so it binds large fragments too weakly, to the slab and to each other. A star marks what is adsorbed. Energies are electronic, with no zero-point energy unless they say so. PET-MAD ran with D3 dispersion. The slab is Al48Sc16, with its lowest 32 atoms held, in a cell of 1.16 nm² by 25 Å, with a dipole correction. Its k-mesh is 2×2 shifted for structures and 3×3 shifted for energies, which are extrapolated from a Gaussian smearing of 0.2 eV. Each energy had a search for lower electronic states. rev-vdW-DF2's also tested for a magnet, and the other methods have spin only where it found one. In a bond or a structure the slab's atoms are marked (s) and the layer's (l), and z is from the slab's highest atom under the layer alone. Atoms count as bonded within 1.22 times the sum of their covalent radii plus 0.1 Å, and hollows of different stacking aren't told apart. Wavenumbers are with the slab held still, so by the reduced mass the stretch of a bond to one of its atoms is too low, by up to about half where that atom is much the lighter. The layer is held still too, so the stretch of a heavy atom's bond to one of its light atoms can be several times too low. The layer's copies are spectators, and whatever the equation names is added to them. Every structure has that same count, which stay whole on the slab but are arranged anew, and its energy is taken against the layer alone, as its own search arranged it, which needn't be the lowest way. What is added can squeeze the spectators into the rest of a small cell, which can cost more than on a wide face at this coverage. Only a metal atom that is added, bare or in a complex, may bond to spectators, and not if one of its ligands is their like. Any other bond to one counts as another species, and so as another step. Whether such a layer would form, or last at a process's temperature, isn't tested here. Each reactant and product is at its lowest found, in a cell of its own with the whole layer. But AlH3(N(CH3)3)* was sought by landing the free molecule, so a lower form may lie behind a barrier. A path may pass through such a form, and the values still count from the given one.", "the_layer_alone_in_rev-vdW-DF2": {"copies_by_their_bonds": {"N to 1 Al and 1 Sc": 4}}, "search": "The learned potential PET-MAD began 18 scans and 40 guesses with the bonds half made, tried tops in 64 further arrangements of the spectators, and refined the lowest. DFT tried 3 of its lowest paths, and a lower one may exist. Moves between sites, of the spectators too, are taken to be faster than the step.", "known_errors": ["Against 15 barriers of small molecules on Ru, Rh, Ir and NiAl, derived from measurements (three are those of functionals that match molecular beams, one of them RPBE), the mean absolute error was 0.41 eV (46% of the mean size) in rev-vdW-DF2, 0.50 (55%) in r²SCAN+rVV10, 0.35 (39%) in optB88-vdW and 0.16 (18%) in RPBE. On average rev-vdW-DF2 put the 7 from the gas 0.56 eV (77%) too low, the 5 splittings on the surface 0.29 eV (31%) too low and the 3 recombinations 0.28 eV (22%) too high. In rev-vdW-DF2, 29 differences between them of over 0.2 eV (0.87 on average) were 58% off, and 86% had the right sign. So rev-vdW-DF2 missed our pass mark (0.2 eV and 25%, with differences under 50% off and 85% right in sign). RPBE met it. Trends between faces are barely tested. No measured case had a halogen, a precursor or a large ligand, or was on Mo or a silicide.", "In all 26 whole reactions that were checked against tabulated enthalpies (of metal halides, carbonyls and RuO₄), all four methods put the way from the gaseous precursor to the film too far uphill, by a mean 1.6 to 1.9 eV a molecule (47% to 57% of the mean size). Their spread doesn't show this error, and how it's shared among the steps is unknown.", "That check is of clean faces. Among spectators only two values were checked, water's binding among O on Ru and CO's barrier to burning among O on Rh (with 0.44 of a layer, against the measured 0.5), and the mean absolute error was 0.18 eV (20% of the mean size) in rev-vdW-DF2, 0.33 (37%) in r²SCAN+rVV10, 0.18 (21%) in optB88-vdW and 0.27 (30%) in RPBE. These are too few for a pass.", "A lower arrangement may exist. A fragment that is no step's reactant has seldom had such a start.", "Of 161 random states and tops on covered faces, a search twice as long from another seed found one lower by over 0.1 eV for 29 (18%), by 1.12 eV at most, and only a higher one for 25. It found one for 1 of the 2 that had none.", "In 14 random cases with no spin in the narrower cells, VASP's r²SCAN+rVV10 gave the saddles' heights over their two ends within 0.008 eV of this program's on average (1.0% of their mean size), and 0.04 eV at worst."], "outcome": "The top is a saddle that was converged on DFT's forces, with a negative curvature along its mode. DFT relaxations from its two sides gave the structures before and after it. Those could stop at 0.05 eV/Å, so either may be a shelf and no true minimum.", "top_above_the_reactants_eV": {"covered": {"rev-vdW-DF2": 0.09, "r²SCAN+rVV10": 0.09, "optB88-vdW": 0.11, "RPBE": 0.14, "range": "0.05 eV, 47% of their mean size (0.02 eV without RPBE)"}}, "top_above_the_free_molecule_eV": {"covered": {"rev-vdW-DF2": -0.43, "r²SCAN+rVV10": -0.51, "optB88-vdW": -0.46, "RPBE": 1.19, "range": "1.70 eV, 263% of their mean size (0.08 eV without RPBE)", "signs": "differ, but only by RPBE's"}}, "entrance": "PET-MAD pressed the molecule through the layer onto the slab and lifted it off in several ways, and DFT relaxed only the highest point of the lowest one or two, with the height of its centre held and springs that keep its bonds from stretching far, which can raise it. A point whose layer then moved by over 0.8 Å is passed over, so the easiest way in may be lower. It lay 5.2 Å from the slab, and at -0.21 eV against the free molecule in rev-vdW-DF2. So no clear barrier over the gas was seen, but the potential may hide one further in.", "rates": {"about": "By transition-state theory, at kT/h over the highest in free energy of the top and the two sides, with no tunnelling, diffusion or count of equivalent paths. Where two fragments meet, a constant is per site, and is to be multiplied by both coverages. The adsorbate's atoms vibrate harmonically on a rigid slab, with imaginary modes and those under 50 cm⁻¹ raised to that, which understates the entropy of what is loosely bound. They leave out the layer's own vibrations and the entropy of its arrangements. The products apart have no energy here, so no rise to them is counted.", "°C": [200, 300, 400], "forward": {"rev-vdW-DF2_zero_point_change_to_the_top_eV": -0.05, "rev-vdW-DF2_prefactor_over_the_top_at_300_°C_per_s": "7.9e+12", "log10_rate_constant_per_s": {"rev-vdW-DF2": [12.5, 12.6, 12.7], "r²SCAN+rVV10": [12.5, 12.6, 12.7], "optB88-vdW": [12.2, 12.4, 12.5], "RPBE": [11.9, 12.1, 12.3], "range": [0.6, 0.5, 0.4], "range_without_RPBE": [0.3, 0.2, 0.2]}}, "from_the_gas": {"about": "Of an ideal gas that is trapped at every collision, and then either leaves or takes this step, on 15 sites a nm². It assumes a free way to where the path begins, which may be a ready hole in the layer, so the real chance may be orders of magnitude lower.", "collisions_per_site_and_s_at_10_Pa": [8600.0, 7800.0, 7200.0], "log10_chance_per_collision_if_the_way_in_is_free": {"rev-vdW-DF2": [-0.4, -0.9, -1.3], "r²SCAN+rVV10": [-0.1, -0.4, -0.8], "optB88-vdW": [-0.3, -0.7, -1.2], "RPBE": [-17.5, -15.2, -13.5], "range": [17.4, 14.8, 12.7], "range_without_RPBE": [0.3, 0.5, 0.5]}}}, "in_rev-vdW-DF2": {"apart": {"AlH3(N(CH3)3)*": "Al to 2 Al and 1 Sc; H to 1 Sc; H to 1 Al"}, "along_the_path": {"before": {"eV_against_the_top_on_the_structures_mesh": -0.09, "parting_Al1–H17_Å": 1.75, "bonded": "Al to 2 Al and 1 Sc; H to 1 Sc; H to 1 Al"}, "top": {"eV_against_the_top_on_the_structures_mesh": 0.0, "parting_Al1–H17_Å": 2.22, "bonded": "Al to 2 Al and 1 Sc; H to 1 Sc; H to 1 Al"}, "after": {"eV_against_the_top_on_the_structures_mesh": -0.14, "parting_Al1–H17_Å": 3.38, "bonded": "Al to 2 Al and 1 Sc; H to 1 Sc; H to 2 Al and 1 Sc"}}, "at_the_top": {"bonds_to_the_slab_Å": {"Al1–Al(s)": [2.63, 3.06], "Al1–Sc(s)": [2.8], "H16–Sc(s)": [2.03], "H17–Al(s)": [1.76]}, "own_bonds_Å": {"Al1–N6": 2.13, "C2–N6": 1.48, "N6–C7": 1.48, "N6–C11": 1.48, "Al1–H15": 1.61, "Al1–H16": 1.7}, "bader_charge_e": -0.72, "bader_charges_e": {"Al1": 1.55, "C2": 0.29, "N6": -1.11, "C7": 0.29, "C11": 0.29}, "work_function_eV": {"the_layer_alone": 3.24, "with_it": 2.69}, "wavenumbers_cm-1": "449i 54 79 88 96 151 158 223 241 261 289 303 317 413 423 454 479 545 583 739 813 988 997 1038 1078 1084 1122 1205 1232 1235 1245 1385 1388 1401 1418 1425 1427 1431 1446 1448 1458 1809 2905 2912 2921 2999 3004 3008 3041 3051 3065", "to_the_nearest_spectators_Å": ["H13–H(l) 2.07", "H12–H(l) 2.15", "H10–H(l) 2.57"], "structure_Å": "Al1 0.00 0.00 1.87; C2 -0.29 -1.70 4.21; H3 0.75 -1.38 4.35; H4 -0.32 -2.56 3.53; H5 -0.73 -1.98 5.19; N6 -1.07 -0.58 3.61; C7 -1.10 0.55 4.56; H8 -1.63 0.26 5.48; H9 -0.08 0.87 4.80; H10 -1.63 1.40 4.09; C11 -2.45 -1.02 3.35; H12 -3.02 -0.16 2.98; H13 -2.45 -1.81 2.58; H14 -2.92 -1.40 4.27; H15 0.94 0.94 2.76; H16 0.61 -1.56 1.58; H17 -1.48 1.54 1.25; Sc(s) 0.42 -1.53 -0.45; Al(s) 1.85 0.95 -0.37; Al(s) -1.05 0.96 -0.36; H(l) -2.23 -3.82 2.14; H(l) -3.87 1.50 1.92; H(l) -0.74 3.62 3.15"}}, "notes": ["On the clean face's lowest proposed path DFT found no saddle, as it only falls towards the products, so there is no top to compare.", "In RPBE the reactant lies above the free molecule at this structure, so barriers and rates from that state mean little there."], "doubts": ["Some of these results are doubtful; see the notes after them."], "notes_on_the_results": {"doubts": ["In rev-vdW-DF2 1 of 7 starts of AlH3(N(CH3)3)* didn't stay as they were. The lowest of those became AlH2(N(CH3)3)* + H*, 0.09 eV above the given state, which may be short-lived.", "In rev-vdW-DF2 2 of 5 starts of AlH3(N(CH3)3)* on the clean face didn't stay as they were. The lowest of those became AlH2(N(CH3)3)* + H*, 0.21 eV below the given state, which may be short-lived.", "On PET-MAD 14 of 112 starts of AlH3(N(CH3)3)* on the clean face broke up, so it may split as it lands. Its state is only the lowest that stayed whole."]}, "run_times": ["a search for a fragment's layers with the learned potential PET-MAD (172 atoms): 4,775 s on 16 vCPUs (AMD EPYC).", "anneals by molecular dynamics, and relaxations with a learned potential, and not DFT (100 atoms): 102 s on one shared H100.", "relaxations with a learned potential, and not DFT (100 atoms): 1 s on one shared H100.", "rev-vdW-DF2 relaxation of a slab in our DFT code, 5 runs (100 atoms): 82 to 165 s each on 16 vCPUs (AMD EPYC, Intel Xeon).", "rev-vdW-DF2 single point on a slab in our DFT code, with a search for lower electronic states, 3 runs (100 to 117 atoms): 25 to 230 s each on 16 vCPUs (AMD EPYC, Intel Xeon).", "a search for a fragment's poses with the learned potential PET-MAD (81 atoms): 1,122 s on 16 vCPUs (AMD EPYC).", "a search for a step's saddles with the learned potential PET-MAD, 2 runs (81 to 117 atoms): 568 to 1,802 s each on 16 vCPUs (AMD EPYC, Intel Xeon).", "a search for a fragment's poses among spectators with the learned potential PET-MAD (117 atoms): 1,295 s on 16 vCPUs (AMD EPYC).", "rev-vdW-DF2 search for a saddle and its ends in our DFT code, with the learned potential PET-MAD choosing the steps (117 atoms): 725 s on 16 vCPUs (Intel Xeon).", "r²SCAN+rVV10 single point on a slab in our DFT code, with a search for lower electronic states, 2 runs (100 to 117 atoms): 100 to 106 s each on 16 vCPUs (AMD EPYC).", "optB88-vdW single point on a slab in our DFT code, with a search for lower electronic states, 2 runs (100 to 117 atoms): 43 to 85 s each on 16 vCPUs (AMD EPYC, Intel Xeon).", "RPBE single point on a slab in our DFT code, with a search for lower electronic states, 2 runs (100 to 117 atoms): 28 to 68 s each on 16 vCPUs (AMD EPYC, Intel Xeon).", "rev-vdW-DF2 force constants of an adsorbate by finite differences in our DFT code, 3 runs (117 atoms): 320 to 725 s each on 16 vCPUs (AMD EPYC, Intel Xeon)."]}